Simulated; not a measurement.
{"series": "A free film of a compound in the phase polar orthorhombic (Pca2₁) with (101) faces, 8 layers of cations thick, at its crystal's own lattice, with 2 × (F⁻ added on the polarisation's positive face and O replaced by F on its negative one) in the cell", "what_changes": "the compound", "about": "These values are gathered from the members' own records, and the series may have further members that aren't given here. A pair of members is compared in the methods that have both. The methods disagree on it if two put it in opposite orders, each by more than any stated margin, and it's otherwise too close to tell if one is within that margin. Signs are counted likewise. A percentage is null where the mean size is within the margin. Agreement between methods doesn't show that they're right.", "quantities": [{"quantity": "the film's energy over the compound's usual crystal, against free HF and H2O at 0 K, in meV per cation", "methods_and_checks": ["Single points, in VASP unless another code is named, on r²SCAN+rVV10 structures that the learned potential PET-MAD searched, at 0 K with static nuclei. One-shot HSE06 is HSE06's energy and levels on r²SCAN+rVV10's orbitals, without self-consistency. It hasn't been checked against measurements. A search with twice the effort, from another seed, found a lower form, by over 0.02 J/m², in 3 of 34 films with an ending or moved ions that keep their phase. The largest gain was 0.09 J/m², or 8% of their mean surface energy. The records give the forms so found, but a film with no such start may have missed as much."], "members": [{"member": "HfO2", "note": "A film that we count as having left this phase is 0.02 J/m² lower in r²SCAN+rVV10. Its faces have over 11 μC/cm² of uncancelled charge. The bare film that its change counts from is only metastable, 0.27 J/m² over one that has left the phase, in r²SCAN+rVV10. It seems to have split into two opposed polar domains, so no shift is given.", "r²SCAN+rVV10": 308.0, "r²SCAN": 266.8, "PBEsol": 258.9, "LDA": 281.1, "one-shot HSE06": 270.5, "HSE06": 270.3}, {"member": "ZrO2", "note": "Its faces have over 11 μC/cm² of uncancelled charge. The bare film that its change counts from is only metastable, 0.24 J/m² over one that has left the phase, in r²SCAN+rVV10. It seems to have split into two opposed polar domains, so no shift is given.", "r²SCAN+rVV10": 248.2, "r²SCAN": 209.8, "PBEsol": 214.7, "LDA": 238.2, "one-shot HSE06": 226.6, "HSE06": 226.3}, {"member": "Hf0.5Zr0.5O2", "note": "A film that we count as having left this phase is 0.09 J/m² lower in r²SCAN+rVV10. Its faces have over 11 μC/cm² of uncancelled charge. The bare film that its change counts from is only metastable, 0.21 J/m² over one that has left the phase, in r²SCAN+rVV10. It seems to have split into two opposed polar domains, so no shift is given.", "r²SCAN+rVV10": 301.6, "r²SCAN": 260.6, "PBEsol": 260.8, "LDA": 282.9, "one-shot HSE06": 275.1, "HSE06": 274.7}], "agreement": {"margin": 3.0, "all methods": {"on_each_member's_sign": {"agree": 3, "disagree": 0}, "on_each_pair's_order": {"agree": 2, "disagree": 1}}, "r²SCAN against r²SCAN+rVV10": {"on_each_member's_sign": {"agree": 3, "disagree": 0}, "on_each_pair's_order": {"agree": 3, "disagree": 0}, "mean_difference": -40.2, "mean_absolute_difference_as_percent_of_the_mean_size": 14.1, "mean_absolute_difference_in_changes_between_members_as_percent_of_their_mean_size": 4.7}, "PBEsol against r²SCAN+rVV10": {"on_each_member's_sign": {"agree": 3, "disagree": 0}, "on_each_pair's_order": {"agree": 2, "disagree": 0, "too_close_to_tell": 1}, "mean_difference": -41.1, "mean_absolute_difference_as_percent_of_the_mean_size": 14.4, "mean_absolute_difference_in_changes_between_members_as_percent_of_their_mean_size": 26.1}, "LDA against r²SCAN+rVV10": {"on_each_member's_sign": {"agree": 3, "disagree": 0}, "on_each_pair's_order": {"agree": 2, "disagree": 0, "too_close_to_tell": 1}, "mean_difference": -18.5, "mean_absolute_difference_as_percent_of_the_mean_size": 6.5, "mean_absolute_difference_in_changes_between_members_as_percent_of_their_mean_size": 28.3}, "one-shot HSE06 against r²SCAN+rVV10": {"on_each_member's_sign": {"agree": 3, "disagree": 0}, "on_each_pair's_order": {"agree": 2, "disagree": 1}, "mean_difference": -28.5, "mean_absolute_difference_as_percent_of_the_mean_size": 10.0, "mean_absolute_difference_in_changes_between_members_as_percent_of_their_mean_size": 26.6}, "HSE06 against r²SCAN+rVV10": {"on_each_member's_sign": {"agree": 3, "disagree": 0}, "on_each_pair's_order": {"agree": 2, "disagree": 1}, "mean_difference": -28.8, "mean_absolute_difference_as_percent_of_the_mean_size": 10.1, "mean_absolute_difference_in_changes_between_members_as_percent_of_their_mean_size": 26.4}}}, {"quantity": "the film's gap, in eV", "methods_and_checks": ["Single points, in VASP unless another code is named, on r²SCAN+rVV10 structures that the learned potential PET-MAD searched, at 0 K with static nuclei. One-shot HSE06 is HSE06's energy and levels on r²SCAN+rVV10's orbitals, without self-consistency. The crystals' ionisation energies in HSE06, one-shot or self-consistent, against 9 from photoemission on oxides and GaN: 7% off on average (our mark is 10%), and 3 are too large in size; the changes between them are 71% off (mark 50%), and 24 of 27 go the right way. This missed our marks. A search with twice the effort, from another seed, found a lower form, by over 0.02 J/m², in 3 of 34 films with an ending or moved ions that keep their phase. The largest gain was 0.09 J/m², or 8% of their mean surface energy. The records give the forms so found, but a film with no such start may have missed as much. One-shot gaps are wider than self-consistent ones by 10% in TiO2, 32% in CeO2, and within 5% of them in our other compounds that had both."], "members": [{"member": "HfO2", "note": "A film that we count as having left this phase is 0.02 J/m² lower in r²SCAN+rVV10. Its faces have over 11 μC/cm² of uncancelled charge. The bare film that its change counts from is only metastable, 0.27 J/m² over one that has left the phase, in r²SCAN+rVV10. It seems to have split into two opposed polar domains, so no shift is given.", "r²SCAN+rVV10": 4.18, "one-shot HSE06": 5.14, "HSE06": 4.94}, {"member": "ZrO2", "note": "Its faces have over 11 μC/cm² of uncancelled charge. The bare film that its change counts from is only metastable, 0.24 J/m² over one that has left the phase, in r²SCAN+rVV10. It seems to have split into two opposed polar domains, so no shift is given.", "r²SCAN+rVV10": 3.96, "one-shot HSE06": 5.1, "HSE06": 4.9}, {"member": "Hf0.5Zr0.5O2", "note": "A film that we count as having left this phase is 0.09 J/m² lower in r²SCAN+rVV10. Its faces have over 11 μC/cm² of uncancelled charge. The bare film that its change counts from is only metastable, 0.21 J/m² over one that has left the phase, in r²SCAN+rVV10. It seems to have split into two opposed polar domains, so no shift is given.", "r²SCAN+rVV10": 3.77, "one-shot HSE06": 4.92, "HSE06": 4.76}], "agreement": {"margin": 0.05, "all methods": {"on_each_member's_sign": {"agree": 3, "disagree": 0}, "on_each_pair's_order": {"agree": 2, "disagree": 0, "too_close_to_tell": 1}}, "one-shot HSE06 against r²SCAN+rVV10": {"on_each_member's_sign": {"agree": 3, "disagree": 0}, "on_each_pair's_order": {"agree": 2, "disagree": 0, "too_close_to_tell": 1}, "mean_difference": 1.08, "mean_absolute_difference_as_percent_of_the_mean_size": 27.3, "mean_absolute_difference_in_changes_between_members_as_percent_of_their_mean_size": 46.3}, "HSE06 against r²SCAN+rVV10": {"on_each_member's_sign": {"agree": 3, "disagree": 0}, "on_each_pair's_order": {"agree": 2, "disagree": 0, "too_close_to_tell": 1}, "mean_difference": 0.897, "mean_absolute_difference_as_percent_of_the_mean_size": 22.6, "mean_absolute_difference_in_changes_between_members_as_percent_of_their_mean_size": 56.1}}}, {"quantity": "the energy of the change from the bare film, against free HF and H2O at 0 K, in eV for each pair of charges", "methods_and_checks": ["Single points, in VASP unless another code is named, on r²SCAN+rVV10 structures that the learned potential PET-MAD searched, at 0 K with static nuclei. One-shot HSE06 is HSE06's energy and levels on r²SCAN+rVV10's orbitals, without self-consistency. It hasn't been checked against measurements. A search with twice the effort, from another seed, found a lower form, by over 0.02 J/m², in 3 of 34 films with an ending or moved ions that keep their phase. The largest gain was 0.09 J/m², or 8% of their mean surface energy. The records give the forms so found, but a film with no such start may have missed as much."], "members": [{"member": "HfO2", "note": "A film that we count as having left this phase is 0.02 J/m² lower in r²SCAN+rVV10. Its faces have over 11 μC/cm² of uncancelled charge. The bare film that its change counts from is only metastable, 0.27 J/m² over one that has left the phase, in r²SCAN+rVV10. It seems to have split into two opposed polar domains, so no shift is given.", "r²SCAN+rVV10": -3.277, "r²SCAN": -3.125, "PBEsol": -2.883, "LDA": -3.151, "one-shot HSE06": -2.798, "HSE06": -2.786}, {"member": "ZrO2", "note": "Its faces have over 11 μC/cm² of uncancelled charge. The bare film that its change counts from is only metastable, 0.24 J/m² over one that has left the phase, in r²SCAN+rVV10. It seems to have split into two opposed polar domains, so no shift is given.", "r²SCAN+rVV10": -3.252, "r²SCAN": -3.122, "PBEsol": -2.829, "LDA": -3.096, "one-shot HSE06": -2.806, "HSE06": -2.806}, {"member": "Hf0.5Zr0.5O2", "note": "A film that we count as having left this phase is 0.09 J/m² lower in r²SCAN+rVV10. Its faces have over 11 μC/cm² of uncancelled charge. The bare film that its change counts from is only metastable, 0.21 J/m² over one that has left the phase, in r²SCAN+rVV10. It seems to have split into two opposed polar domains, so no shift is given.", "r²SCAN+rVV10": -2.966, "r²SCAN": -2.834, "PBEsol": -2.563, "LDA": -2.806, "one-shot HSE06": -2.47, "HSE06": -2.459}], "agreement": {"margin": 0.03, "all methods": {"on_each_member's_sign": {"agree": 3, "disagree": 0}, "on_each_pair's_order": {"agree": 2, "disagree": 0, "too_close_to_tell": 1}}, "r²SCAN against r²SCAN+rVV10": {"on_each_member's_sign": {"agree": 3, "disagree": 0}, "on_each_pair's_order": {"agree": 2, "disagree": 0, "too_close_to_tell": 1}, "mean_difference": 0.138, "mean_absolute_difference_as_percent_of_the_mean_size": 4.4, "mean_absolute_difference_in_changes_between_members_as_percent_of_their_mean_size": 7.1}, "PBEsol against r²SCAN+rVV10": {"on_each_member's_sign": {"agree": 3, "disagree": 0}, "on_each_pair's_order": {"agree": 2, "disagree": 0, "too_close_to_tell": 1}, "mean_difference": 0.407, "mean_absolute_difference_as_percent_of_the_mean_size": 12.8, "mean_absolute_difference_in_changes_between_members_as_percent_of_their_mean_size": 9.3}, "LDA against r²SCAN+rVV10": {"on_each_member's_sign": {"agree": 3, "disagree": 0}, "on_each_pair's_order": {"agree": 2, "disagree": 0, "too_close_to_tell": 1}, "mean_difference": 0.147, "mean_absolute_difference_as_percent_of_the_mean_size": 4.7, "mean_absolute_difference_in_changes_between_members_as_percent_of_their_mean_size": 10.9}, "one-shot HSE06 against r²SCAN+rVV10": {"on_each_member's_sign": {"agree": 3, "disagree": 0}, "on_each_pair's_order": {"agree": 2, "disagree": 0, "too_close_to_tell": 1}, "mean_difference": 0.474, "mean_absolute_difference_as_percent_of_the_mean_size": 15.0, "mean_absolute_difference_in_changes_between_members_as_percent_of_their_mean_size": 16.1}, "HSE06 against r²SCAN+rVV10": {"on_each_member's_sign": {"agree": 3, "disagree": 0}, "on_each_pair's_order": {"agree": 2, "disagree": 0, "too_close_to_tell": 1}, "mean_difference": 0.481, "mean_absolute_difference_as_percent_of_the_mean_size": 15.2, "mean_absolute_difference_in_changes_between_members_as_percent_of_their_mean_size": 19.6}}}, {"quantity": "the vacuum's level beside the polarisation's negative face, over that beside its positive one, in eV", "methods_and_checks": ["Single points, in VASP unless another code is named, on r²SCAN+rVV10 structures that the learned potential PET-MAD searched, at 0 K with static nuclei. One-shot HSE06 is HSE06's energy and levels on r²SCAN+rVV10's orbitals, without self-consistency. It hasn't been checked against measurements. A search with twice the effort, from another seed, found a lower form, by over 0.02 J/m², in 3 of 34 films with an ending or moved ions that keep their phase. The largest gain was 0.09 J/m², or 8% of their mean surface energy. The records give the forms so found, but a film with no such start may have missed as much."], "members": [{"member": "HfO2", "note": "A film that we count as having left this phase is 0.02 J/m² lower in r²SCAN+rVV10. Its faces have over 11 μC/cm² of uncancelled charge. The bare film that its change counts from is only metastable, 0.27 J/m² over one that has left the phase, in r²SCAN+rVV10. It seems to have split into two opposed polar domains, so no shift is given.", "r²SCAN+rVV10": -2.07, "r²SCAN": -2.08, "PBEsol": -1.94, "LDA": -1.91}, {"member": "ZrO2", "note": "Its faces have over 11 μC/cm² of uncancelled charge. The bare film that its change counts from is only metastable, 0.24 J/m² over one that has left the phase, in r²SCAN+rVV10. It seems to have split into two opposed polar domains, so no shift is given.", "r²SCAN+rVV10": -1.77, "r²SCAN": -1.78, "PBEsol": -1.67, "LDA": -1.65}, {"member": "Hf0.5Zr0.5O2", "note": "A film that we count as having left this phase is 0.09 J/m² lower in r²SCAN+rVV10. Its faces have over 11 μC/cm² of uncancelled charge. The bare film that its change counts from is only metastable, 0.21 J/m² over one that has left the phase, in r²SCAN+rVV10. It seems to have split into two opposed polar domains, so no shift is given.", "r²SCAN+rVV10": 1.15, "r²SCAN": 1.15, "PBEsol": 1.08, "LDA": 1.07}], "agreement": {"margin": 0.05, "all methods": {"on_each_member's_sign": {"agree": 3, "disagree": 0}, "on_each_pair's_order": {"agree": 3, "disagree": 0}}, "r²SCAN against r²SCAN+rVV10": {"on_each_member's_sign": {"agree": 3, "disagree": 0}, "on_each_pair's_order": {"agree": 3, "disagree": 0}, "mean_difference": -0.00667, "mean_absolute_difference_as_percent_of_the_mean_size": 0.4, "mean_absolute_difference_in_changes_between_members_as_percent_of_their_mean_size": 0.3}, "PBEsol against r²SCAN+rVV10": {"on_each_member's_sign": {"agree": 3, "disagree": 0}, "on_each_pair's_order": {"agree": 3, "disagree": 0}, "mean_difference": 0.0533, "mean_absolute_difference_as_percent_of_the_mean_size": 6.0, "mean_absolute_difference_in_changes_between_members_as_percent_of_their_mean_size": 6.2}, "LDA against r²SCAN+rVV10": {"on_each_member's_sign": {"agree": 3, "disagree": 0}, "on_each_pair's_order": {"agree": 3, "disagree": 0}, "mean_difference": 0.0667, "mean_absolute_difference_as_percent_of_the_mean_size": 7.2, "mean_absolute_difference_in_changes_between_members_as_percent_of_their_mean_size": 7.5}}}]}